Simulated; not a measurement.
{"series": "adsorption of a growth species, as the top layers change (reaction: As₄(g) → As₄*; crystal: Si; face: (001)-2×1; cover: none)", "what_changes": "the top layers", "about": "These values are gathered from the members' own records, and the series may have further members that aren't given here. A pair of members is compared in the methods that have both. The methods disagree on it if two put it in opposite orders, each by more than any stated margin, and it's otherwise too close to tell if one is within that margin. Signs are counted likewise. A percentage is null where the mean size is within the margin. Agreement between methods doesn't show that they're right.", "quantities": [{"quantity": "the adsorption energy, in eV", "methods_and_checks": ["Plane-wave PAW DFT on slabs in the DFT code, with no zero-point terms. A learned potential proposed the structures, r²SCAN+rVV10 converged them, and any other method is a single point on those. This sort of step hasn't been checked against measurements. Where 17 of our saddles' energies from the gas were set against experiments, mostly for small molecules on silicon and metals, r²SCAN+rVV10 was off by 0.38 eV on average (70% of their mean size), and too low in 16. On the same structures the error was 0.30 eV (55%) in rev-vdW-DF2, 0.28 eV (51%) in RPBE. RPBE has no dispersion term, so can put a state that dispersion binds, as it does a large adsorbed molecule, far too high. The methods' agreement is therefore also counted without it."], "members": [{"member": "the crystal's own", "r²SCAN+rVV10": -1.32, "HSE06-D3(BJ)": -1.66, "rev-vdW-DF2": -1.31, "RPBE": -0.39}, {"member": "with its top layer of As", "r²SCAN+rVV10": -0.54, "HSE06-D3(BJ)": -0.91, "rev-vdW-DF2": -0.53, "RPBE": 0.29, "ωB97M-V": -0.64}, {"member": "with its top layer of Ge", "r²SCAN+rVV10": -1.36, "HSE06-D3(BJ)": -1.75, "rev-vdW-DF2": -1.24, "RPBE": -0.2}], "agreement": {"margin": 0.03, "all methods but RPBE": {"on_each_member's_sign": {"agree": 3, "disagree": 0}, "on_each_pair's_order": {"agree": 2, "disagree": 1}}, "all methods": {"on_each_member's_sign": {"agree": 2, "disagree": 1}, "on_each_pair's_order": {"agree": 2, "disagree": 1}}, "HSE06-D3(BJ) against r²SCAN+rVV10": {"on_each_member's_sign": {"agree": 3, "disagree": 0}, "on_each_pair's_order": {"agree": 3, "disagree": 0}, "mean_difference": -0.367, "mean_absolute_difference_as_percent_of_the_mean_size": 34.2, "mean_absolute_difference_in_changes_between_members_as_percent_of_their_mean_size": 6.1}, "rev-vdW-DF2 against r²SCAN+rVV10": {"on_each_member's_sign": {"agree": 3, "disagree": 0}, "on_each_pair's_order": {"agree": 2, "disagree": 1}, "mean_difference": 0.0467, "mean_absolute_difference_as_percent_of_the_mean_size": 4.3, "mean_absolute_difference_in_changes_between_members_as_percent_of_their_mean_size": 13.4}, "RPBE against r²SCAN+rVV10": {"on_each_member's_sign": {"agree": 2, "disagree": 1}, "on_each_pair's_order": {"agree": 2, "disagree": 1}, "mean_difference": 0.973, "mean_absolute_difference_as_percent_of_the_mean_size": 90.7, "mean_absolute_difference_in_changes_between_members_as_percent_of_their_mean_size": 40.2}}}]}